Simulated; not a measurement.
{"formula": "Ba6EuCl2F12", "space_group": "P-6", "property": "effective masses", "method": {"name": "r²SCAN without spin–orbit coupling or phonons, as the bare bands' conductivity masses, averaged over each edge's carriers at 300 K", "program": "The DFT code and BoltzTraP2 26.3.1", "known_error": "We have no test on magnets or on bands as narrow as its holes', whose masses depend strongly on the functional, and whose real carriers often hop as small polarons."}, "notes": ["A carrier's mass is the harmonic mean over directions.", "The distance to the next band is the least at one k-point, among the states within 0.1 eV of the edge.", "A density-of-states mass is that of one band with both spins which would hold as many carriers.", "Spin–orbit coupling on its heavy atoms can change the masses markedly.", "The moments are held in their order, which a real crystal may have lost at 300 K. Another order, even of nearly the same energy, can halve or double a heavy mass.", "Values are capped at 50 mₑ. A heavier mass is only rough, and the interpolation's noise can make it far too light.", "r²SCAN puts europium's filled 4f states too high, so the holes here may be theirs where a real crystal's aren't.", "The remaining notes are on the crystal's structure and ground state.", "r²SCAN can make the volume of a compound of divalent Eu 5% too small.", "r²SCAN puts europium's filled 4f states too high, so the real gap may be much wider than r²SCAN's.", "r²SCAN can choose the wrong magnetic order, or give one to a crystal that really has none."], "caution": "Some of these results are doubtful; see the notes after them.", "structure": {"cell": {"a": 10.535, "c": 4.147}, "sites": [["Ba", "3j", 0.4047, 0.1091, 0], ["Ba", "3k", 0.1113, 0.714, 0.5], ["Eu", "1a", 0, 0, 0], ["Cl", "1c", "1/3", "2/3", 0], ["Cl", "1f", "2/3", "1/3", 0.5], ["F", "3j", 0.1183, 0.2625, 0], ["F", "3j", 0.4321, 0.3706, 0], ["F", "3k", 0.0505, 0.4349, 0.5], ["F", "3k", 0.2062, 0.1106, 0.5]], "relaxed_in": "r²SCAN", "starting_structure": "a calculated one from the Materials Project"}, "values": {"electron_mass_mₑ": 0.67, "electron_masses_by_direction_mₑ": {"in the ab plane": 0.8, "along c": 0.5}, "electron_density_of_states_mass_mₑ": 0.45, "effective_density_of_conduction_states_at_300_K_per_cm3": 7.5e+18, "conduction_bottom_at": "Γ", "distance_to_the_next_conduction_band_of_its_spin_eV": 0.62, "distance_to_the_conduction_bottom_of_the_other_spin_eV": 0.06, "hole_mass_mₑ": "over 50", "hole_masses_by_direction_mₑ": {"in the ab plane": "over 50", "along c": "over 50"}, "hole_density_of_states_mass_mₑ": 29, "effective_density_of_valence_states_at_300_K_per_cm3": 3.9e+21, "valence_top_at": "H", "distance_to_the_next_valence_band_of_its_spin_eV": 0.0, "distance_to_the_valence_top_of_the_other_spin_eV": "over 3"}, "ground_state": {"method": "r²SCAN", "program": "dft", "energy_above_hull_meV_per_atom": 9, "magnetic_order": "ferromagnetic", "kind_of_order_is_decided_in_this_method": false}, "notes_on_the_results": {"notes": ["Holes, whose edge lies at H: 14000 mₑ in the ab plane and 180 along c, with a harmonic mean of 540. Their density-of-states mass, that of one band with both spins which would hold as many carriers as all their valleys do, is 28.9 mₑ. At the edge's own wavevector, the next band of its spin lies 0.03 eV lower. Among the states within 0.1 eV of the edge, that vertical distance falls to zero. The other spin's edge lies about 5.46 eV lower.", "The gap of these bands, 1.24 eV, is well under HSE06's, 3.31, so their edges may be other states than the real ones, or have other shapes.", "The remaining notes are on the crystal's structure and ground state.", "The magnetic order is undecided, since the lowest states are too close to rank with confidence."]}, "run_times": {"this_property": ["r²SCAN single point with band energies, 5 runs (21 atoms, 144 k-points, spin-polarised): from 50 s (bands at 59 k-points) to 3.0 min (bands at 320 k-points) on 16 vCPUs (Intel Xeon), summing to 7.3 min.", "BoltzTraP2, band interpolation and Boltzmann transport (21 atoms, 9 bands, 120 irreducible k-points): 5 s on 4 vCPUs (Intel Xeon).", "Together these used 1.9 vCPU-hours."]}}